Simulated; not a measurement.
{"formula": "Ti8InBi2", "space_group": "C2/m", "property": "relaxed structure and formation energy", "method": {"name": "r²SCAN", "program": "dft", "known_error": "On alloys and other crystals with few anions or none in our tests, it missed measured formation enthalpies by 0.05 eV per atom and volumes by 1.5% on average. Its competing phases and elements may have used any of our builds. Put on one zero, their energies agreed within 0.13 meV per atom in nine of ten, but about one magnetic run in fifty ended in another state."}, "notes": ["DFT took every step of the relaxation. No distortion of lower symmetry was looked for, except any that an order of spins or orbitals brings, so the crystal may be unstable against one.", "The values with spin–orbit coupling rest on a further run, with no atom moved and the spins started along c. All the others leave it out. In our tests on four compounds of Pb, formation energies lay 0.12 eV per atom below measured enthalpies on average without the coupling, and 0.03 below with it.", "The hull is built from a list of measured and predicted phases of these elements, in the same method. Most of those were relaxed by a learned potential and then loosely by DFT, which in a few left the potential's cell as it was.", "In our tests the cohesive energies of 22 transition metals missed by 0.4 eV per atom on average, and a compound carries its elements' errors in proportion.", "Without spin–orbit coupling, which lowers free atoms of Tl, Pb, Bi and Po, the cohesive energy is too high.", "The states at the Fermi level are averaged over about 0.1 eV.", "A label such as Ti1 counts that element's sites, in the structure's order.", "The formation energy is relative to ω-Ti (lower in r²SCAN than its usual form), tetragonal In and rhombohedral Bi.", "Our list of phases has no other structure of this formula, so none was compared.", "r²SCAN can give a metal moments that are too large, or that the real one lacks, and can choose the wrong order."], "caution": "Some of these results are doubtful; see the notes after them.", "values": {"formation_energy_eV_per_atom": -0.172, "energy_above_hull_meV_per_atom": 36, "cohesive_energy_eV_per_atom": 4.21, "band_gap_eV": 0.0, "states_at_fermi_level_per_eV_per_atom": 0.51, "unenhanced_sommerfeld_coefficient_mJ_per_K2_per_mol_of_atoms": 1.21, "density_g_per_cm3": 7.26, "volume_Å3_per_atom": 19.05, "magnetic_order": "antiferromagnetic", "kind_of_order_is_decided_in_this_method": true, "net_moment_μB_per_formula_unit": 0.0, "formation_energy_with_spin_orbit_eV_per_atom": -0.151, "band_gap_with_spin_orbit_eV": 0.0, "states_at_fermi_level_with_spin_orbit_per_eV_per_atom": 0.52, "dimensions_of_bonding": 3, "is_polar": false, "nearest_neighbours_Å": {"Ti–Ti": 2.78, "Ti–In": 2.84, "Ti–Bi": 2.85}, "neighbours": {"Ti1": "8 Ti (4 at 2.82 to 2.90 and 4 at 3.33 to 3.40 Å), 1 In at 2.84 Å and 3 Bi (2 at 2.85 and 1 at 3.28 Å)", "Ti2": "9 Ti at 2.81 to 3.37 Å, 3 Bi (1 at 2.90 and 2 at 3.10 Å) and 1 In at 3.00 Å", "Ti3": "8 Ti (3 at 2.78 to 2.81 and 5 at 3.35 to 3.40 Å), 2 In at 2.97 Å and 3 Bi (2 at 2.97 and 1 at 2.99 Å)", "Ti4": "7 Ti at 2.78 to 3.18 Å, 2 Bi at 2.90 and 3.17 Å and 2 In at 3.17 Å", "In": "12 Ti at 2.84 to 3.17 Å", "Bi": "11 Ti at 2.85 to 3.28 Å"}, "shortest_distances_of_other_pairs_Å": {"In–Bi": 3.62, "Bi–Bi": 3.73}, "lowest_mixture_of_other_formulas": [{"formula": "Ti3Bi", "space_group": "C2/m", "share_of_atoms": 0.364, "formation_energy_eV_per_atom": -0.189, "structure_is_from": "our own calculations"}, {"formula": "Ti3In", "space_group": "I4/mmm", "share_of_atoms": 0.364, "formation_energy_eV_per_atom": -0.197, "structure_is_from": "the Materials Project"}, {"formula": "Ti2Bi", "space_group": "I4/mmm", "share_of_atoms": 0.273, "formation_energy_eV_per_atom": -0.248, "structure_is_from": "the Materials Project"}], "energy_above_that_mixture_meV_per_atom": 36}, "structure": {"cell": {"a": 14.121, "b": 4.703, "c": 7.251, "beta": 119.52}, "sites": [["Ti", "4i", 0.0863, 0, 0.4464], ["Ti", "4i", 0.18, 0, 0.8933], ["Ti", "4i", 0.3557, 0, 0.8129], ["Ti", "4i", 0.4678, 0, 0.2567], ["In", "2a", 0, 0, 0], ["Bi", "4i", 0.2915, 0, 0.3533]], "relaxed_in": "r²SCAN", "before_relaxation": {"source": "a calculated one from the Alexandria database", "space_group": "C2/m", "cell": {"a": 13.939, "b": 4.699, "c": 7.244, "beta": 118.79}, "sites": [["Ti", "4i", 0.0835, 0, 0.443], ["Ti", "4i", 0.1752, 0, 0.8904], ["Ti", "4i", 0.3476, 0, 0.7963], ["Ti", "4i", 0.4668, 0, 0.2411], ["In", "2a", 0, 0, 0], ["Bi", "4i", 0.2943, 0, 0.3501]]}}, "notes_on_the_results": {"notes": ["Started from a learned potential's guess instead, DFT relaxes the crystal into another form, which isn't clearly lower."]}, "run_times": {"relaxation_and_ground_state": ["The learned potential PET-MAD, first guess at the structure, which DFT may not use (11 atoms): 12 s on 4 vCPUs (AMD EPYC).", "r²SCAN single point (11 atoms, 48 k-points, spin-polarised): 6.1 min on 4 vCPUs (AMD EPYC).", "r²SCAN single point, 3 runs (11 atoms, 240 k-points, spin-polarised, light settings): 59 s to 4.3 min each on 16 vCPUs (AMD EPYC), summing to 7.4 min.", "r²SCAN relaxation, 8 runs (spin-polarised): from 22 s (11 atoms, 200 k-points, 7 steps) to 71 s (22 atoms, 100 k-points, 7 steps) on 16 vCPUs (AMD EPYC), summing to 5.0 min.", "r²SCAN single point, 4 runs (11 atoms): from 14 s (240 k-points, light settings) to 24 s (50 k-points, spin-polarised) on 4 vCPUs (AMD EPYC), summing to 70 s.", "r²SCAN single point, 98 runs (spin-polarised): from 9 s (11 atoms, 270 k-points, light settings) to 78 s (22 atoms, 144 k-points, light settings) on 16 vCPUs, summing to 52 min.", "r²SCAN single point with band energies (22 atoms, 210 k-points, bands at 144 k-points, spin-polarised): 2.0 min on 16 vCPUs (AMD EPYC).", "r²SCAN single point with density of states (22 atoms, 48 k-points, 384-point k-mesh for the density of states, spin-polarised): 62 s on 16 vCPUs (AMD EPYC).", "r²SCAN+SOC single point with density of states (22 atoms, 48 k-points, 384-point k-mesh for the density of states): 3.2 min on 16 vCPUs (AMD EPYC).", "Together these used 19 vCPU-hours."]}}